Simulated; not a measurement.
{"material": "Si₀.₈₇₅Ge₀.₀₆₂₅Sn₀.₀₆₂₅/Si₀.₃₄₃₇₅Ge₀.₆₅₆₂₅ on Si₀.₄₀₆₂₅Ge₀.₅₉₃₇₅(001)", "family": "junctions of silicon, germanium and tin", "design": {"substrate": "Si0.40625Ge0.59375", "face": "001", "first": "Si0.875Ge0.0625Sn0.0625", "second": "Si0.34375Ge0.65625"}, "junction": "Si₀.₈₇₅Ge₀.₀₆₂₅Sn₀.₀₆₂₅/Si₀.₃₄₃₇₅Ge₀.₆₅₆₂₅ on Si₀.₄₀₆₂₅Ge₀.₅₉₃₇₅(001)", "substrate": "Si0.40625Ge0.59375", "face": "001", "method": "VASP. Each layer is strained to the substrate's lattice and relaxed in r²SCAN+rVV10. Its band edges are HSE06's, plus the shift that spin–orbit coupling gives the valence edge in r²SCAN. A superlattice of the two, relaxed in r²SCAN, lines them up. An alloy's conduction edge is the centre of its lowest unfolded valley. Its valence edge comes from the centre of its cell's three top levels, split again by the standard three-band formula, with its parents' calculated splitting under this strain and the cell's own strength of spin–orbit coupling.", "check_against_measurements": {"summary": "Against 19 measured junctions on (001), the barrier for holes missed by 0.10 eV on average, which passed narrowly. Most were measured by only one laboratory each, 17 have pure silicon as one side, and only three differ in tin, by up to 10%. The four barriers for electrons all join silicon to alloys with at most 35% germanium, so those in germanium-rich or tin alloys are unchecked, as are junctions of germanium with its tin alloys, the (110) face and the gaps.", "properties": {"barrier for holes": {"bar": "met", "least_change_taken_as_resolved": "0.2 eV"}, "barrier for electrons": {"bar": "missed, with only four measured junctions against the six needed, though those were 0.05 eV off on average", "least_change_taken_as_resolved": "0.2 eV"}}}, "limits": "The atoms are at rest and the interfaces abrupt. Each layer is taken as coherent and uniform, whether or not it could be grown so. This method's gaps are mostly too small, by up to about 0.3 eV in cubic III–V compounds, 0.5 in cubic II–VI ones and 0.9 in ZnO, so it can close a narrow gap that is really open. Against the centre of the top levels in cells of 256 atoms, in r²SCAN without spin–orbit coupling, an alloy's valence edge was mostly within 0.04 eV, but up to 0.12 too low in alloys of very unlike anions, whose highest, partly localised level lay up to 0.18 above it. The small cell also mixes the valleys, so the conduction edge can lie 0.3 eV above the cell's lowest level, and is then uncertain by about 0.1.", "definition": "A barrier is the step in energy that a carrier meets in passing from the first layer into the second, as the mean of the superlattice's two interfaces. For electrons it is the second layer's conduction edge less the first's, and for holes the first layer's valence edge less the second's.", "barriers_eV": {"HSE06": {"electrons": 0.401, "holes": -0.253}, "HSE06 with spin–orbit coupling": {"electrons": 0.401, "holes": -0.306}}, "alignment_as_calculated": "of type II, with electrons in the first layer and holes in the second, whose edges lie 0.54 eV apart", "first_layer": {"material": "Si0.875Ge0.0625Sn0.0625", "cell": "one special quasirandom structure of 32 atoms", "unstrained_a_by_Vegards_law_A": 5.514, "mean_strain_in_plane_percent": 0.85, "strain_along_growth_axis_percent": -0.79, "mean_tensile_stress_in_plane_GPa": 1.5, "mean_bond_lengths_A": {"Ge–Sn": 2.573, "Si–Ge": 2.408, "Si–Si": 2.371, "Si–Sn": 2.541}, "band_gap_eV": {"HSE06": 0.866, "HSE06 with spin–orbit coupling": 0.847}, "HSE06_valleys_above_conduction_edge_eV": {"Δ": [0.19, 0.18, 0.0], "X": [0.28, 0.26, 0.09], "L": [0.91, 0.92, 0.92, 0.88], "Γ": [2.0]}, "splitting_of_top_two_valence_bands_from_its_parents_under_this_strain_eV": 0.087, "small_cells_own_highest_level_above_the_valence_edge_eV": -0.039, "structure_before_relaxing": {"cell_A": [[7.864, 0.0, 0.0], [0.0, 7.864, 0.0], [0.0, 0.0, 10.94]], "symbols": ["Si", "Si", "Si", "Si", "Si", "Si", "Si", "Si", "Si", "Si", "Si", "Si", "Si", "Si", "Si", "Si", "Si", "Si", "Si", "Si", "Si", "Si", "Si", "Ge", "Si", "Sn", "Si", "Si", "Si", "Ge", "Sn", "Si"], "positions_A": [[0.0, 0.0, 0.684], [1.966, 0.0, 2.051], [1.966, 1.966, 3.419], [0.0, 1.966, 4.786], [0.0, 0.0, 6.154], [1.966, 0.0, 7.522], [1.966, 1.966, 8.889], [0.0, 1.966, 10.257], [0.0, 3.932, 0.684], [1.966, 3.932, 2.051], [1.966, 5.898, 3.419], [0.0, 5.898, 4.786], [0.0, 3.932, 6.154], [1.966, 3.932, 7.522], [1.966, 5.898, 8.889], [0.0, 5.898, 10.257], [3.932, 0.0, 0.684], [5.898, 0.0, 2.051], [5.898, 1.966, 3.419], [3.932, 1.966, 4.786], [3.932, 0.0, 6.154], [5.898, 0.0, 7.522], [5.898, 1.966, 8.889], [3.932, 1.966, 10.257], [3.932, 3.932, 0.684], [5.898, 3.932, 2.051], [5.898, 5.898, 3.419], [3.932, 5.898, 4.786], [3.932, 3.932, 6.154], [5.898, 3.932, 7.522], [5.898, 5.898, 8.889], [3.932, 5.898, 10.257]]}, "structure_after_relaxing": {"cell_A": [[7.864, 0.0, 0.0], [0.0, 7.864, 0.0], [0.0, 0.0, 10.941]], "symbols": ["Si", "Si", "Si", "Si", "Si", "Si", "Si", "Si", "Si", "Si", "Si", "Si", "Si", "Si", "Si", "Si", "Si", "Si", "Si", "Si", "Si", "Si", "Si", "Ge", "Si", "Sn", "Si", "Si", "Si", "Ge", "Sn", "Si"], "positions_A": [[0.027, 0.015, 0.719], [1.962, 0.016, 2.086], [1.966, 1.96, 3.415], [0.039, 1.945, 4.782], [0.038, 0.017, 6.149], [1.963, 0.001, 7.517], [1.942, 1.947, 8.84], [0.027, 1.942, 10.23], [0.137, 3.911, 0.614], [1.961, 3.914, 2.081], [1.962, 5.905, 3.421], [0.021, 5.923, 4.809], [0.04, 3.919, 6.102], [1.962, 3.933, 7.513], [1.964, 5.92, 8.865], [0.141, 5.918, 10.332], [3.905, -0.007, 0.74], [5.902, -0.004, 2.066], [5.898, 1.854, 3.512], [3.893, 1.945, 4.782], [3.896, 0.021, 6.154], [5.903, 0.107, 7.423], [5.924, 1.941, 8.88], [3.908, 1.942, 10.231], [3.796, 3.936, 0.637], [5.903, 3.939, 2.053], [5.902, 6.013, 3.522], [3.912, 5.923, 4.81], [3.892, 3.915, 6.108], [5.903, 3.824, 7.421], [5.897, 5.918, 8.917], [3.789, 5.919, 10.333]]}}, "second_layer": {"material": "Si0.34375Ge0.65625", "cell": "one special quasirandom structure of 32 atoms", "unstrained_a_by_Vegards_law_A": 5.575, "mean_strain_in_plane_percent": -0.25, "strain_along_growth_axis_percent": -0.04, "mean_tensile_stress_in_plane_GPa": -0.2, "mean_bond_lengths_A": {"Ge–Ge": 2.436, "Si–Ge": 2.399, "Si–Si": 2.36}, "band_gap_eV": {"HSE06": 1.013, "HSE06 with spin–orbit coupling": 0.942}, "HSE06_valleys_above_conduction_edge_eV": {"Δ": [0.01, 0.01, 0.0], "X": [0.14, 0.12, 0.1], "L": [0.25, 0.23, 0.21, 0.24], "Γ": [1.01]}, "splitting_of_top_two_valence_bands_from_its_parents_under_this_strain_eV": 0.023, "small_cells_own_highest_level_above_the_valence_edge_eV": 0.001, "structure_before_relaxing": {"cell_A": [[7.864, 0.0, 0.0], [0.0, 7.864, 0.0], [0.0, 0.0, 11.176]], "symbols": ["Ge", "Ge", "Ge", "Si", "Si", "Ge", "Ge", "Ge", "Ge", "Ge", "Si", "Ge", "Si", "Si", "Si", "Ge", "Ge", "Ge", "Ge", "Ge", "Si", "Si", "Ge", "Ge", "Ge", "Si", "Si", "Ge", "Ge", "Ge", "Si", "Ge"], "positions_A": [[0.0, 0.0, 0.699], [1.966, 0.0, 2.096], [1.966, 1.966, 3.493], [0.0, 1.966, 4.89], [0.0, 0.0, 6.287], [1.966, 0.0, 7.684], [1.966, 1.966, 9.081], [0.0, 1.966, 10.478], [0.0, 3.932, 0.699], [1.966, 3.932, 2.096], [1.966, 5.898, 3.493], [0.0, 5.898, 4.89], [0.0, 3.932, 6.287], [1.966, 3.932, 7.684], [1.966, 5.898, 9.081], [0.0, 5.898, 10.478], [3.932, 0.0, 0.699], [5.898, 0.0, 2.096], [5.898, 1.966, 3.493], [3.932, 1.966, 4.89], [3.932, 0.0, 6.287], [5.898, 0.0, 7.684], [5.898, 1.966, 9.081], [3.932, 1.966, 10.478], [3.932, 3.932, 0.699], [5.898, 3.932, 2.096], [5.898, 5.898, 3.493], [3.932, 5.898, 4.89], [3.932, 3.932, 6.287], [5.898, 3.932, 7.684], [5.898, 5.898, 9.081], [3.932, 5.898, 10.478]]}, "structure_after_relaxing": {"cell_A": [[7.864, 0.0, 0.0], [0.0, 7.864, 0.0], [0.0, 0.0, 11.145]], "symbols": ["Ge", "Ge", "Ge", "Si", "Si", "Ge", "Ge", "Ge", "Ge", "Ge", "Si", "Ge", "Si", "Si", "Si", "Ge", "Ge", "Ge", "Ge", "Ge", "Si", "Si", "Ge", "Ge", "Ge", "Si", "Si", "Ge", "Ge", "Ge", "Si", "Ge"], "positions_A": [[0.004, -0.017, 0.69], [1.959, -0.029, 2.119], [1.936, 1.958, 3.53], [-0.004, 1.968, 4.937], [-0.027, 0.009, 6.263], [1.962, -0.026, 7.628], [1.962, 1.994, 9.022], [-0.005, 1.968, 10.45], [-0.031, 3.951, 0.714], [1.963, 3.959, 2.124], [1.962, 5.904, 3.509], [-0.004, 5.894, 4.882], [0.024, 3.922, 6.269], [1.935, 3.959, 7.649], [1.957, 5.874, 9.015], [-0.004, 5.898, 10.389], [3.928, -0.013, 0.695], [5.906, -0.027, 2.118], [5.93, 1.994, 3.508], [3.938, 1.943, 4.917], [3.961, -0.017, 6.284], [5.903, -0.028, 7.627], [5.901, 1.935, 9.016], [3.936, 1.972, 10.444], [3.963, 3.947, 0.72], [5.902, 3.96, 2.124], [5.904, 5.874, 3.487], [3.937, 5.922, 4.859], [3.906, 3.948, 6.291], [5.929, 3.958, 7.65], [5.906, 5.926, 9.009], [3.936, 5.893, 10.384]]}}, "superlattice_before_relaxing": {"cell_A": [[7.864, 0.0, 0.0], [0.0, 7.864, 0.0], [0.0, 0.0, 33.13]], "symbols": ["Si", "Si", "Si", "Si", "Si", "Si", "Si", "Si", "Si", "Si", "Si", "Si", "Si", "Si", "Si", "Si", "Si", "Si", "Si", "Si", "Si", "Si", "Si", "Ge", "Si", "Sn", "Si", "Si", "Si", "Ge", "Sn", "Si", "Si", "Si", "Si", "Si", "Si", "Si", "Si", "Si", "Si", "Si", "Si", "Si", "Si", "Sn", "Si", "Si", "Ge", "Ge", "Ge", "Si", "Si", "Ge", "Ge", "Ge", "Ge", "Ge", "Si", "Ge", "Si", "Si", "Si", "Ge", "Ge", "Ge", "Ge", "Ge", "Si", "Si", "Ge", "Ge", "Ge", "Si", "Si", "Ge", "Ge", "Ge", "Si", "Ge", "Ge", "Ge", "Ge", "Si", "Ge", "Ge", "Si", "Ge", "Ge", "Ge", "Ge", "Ge", "Ge", "Si", "Si", "Ge"], "positions_A": [[0.027, 0.015, 0.719], [1.962, 0.016, 2.086], [1.966, 1.96, 3.415], [0.039, 1.945, 4.782], [0.038, 0.017, 6.149], [1.963, 0.001, 7.517], [1.942, 1.947, 8.84], [0.027, 1.942, 10.23], [0.137, 3.911, 0.614], [1.961, 3.914, 2.081], [1.962, 5.905, 3.421], [0.021, 5.923, 4.809], [0.04, 3.919, 6.102], [1.962, 3.933, 7.513], [1.964, 5.92, 8.865], [0.141, 5.918, 10.332], [3.905, 7.857, 0.74], [5.902, 7.86, 2.066], [5.898, 1.854, 3.512], [3.893, 1.945, 4.782], [3.896, 0.021, 6.154], [5.903, 0.107, 7.423], [5.924, 1.941, 8.88], [3.908, 1.942, 10.231], [3.796, 3.936, 0.637], [5.903, 3.939, 2.053], [5.902, 6.013, 3.522], [3.912, 5.923, 4.81], [3.892, 3.915, 6.108], [5.903, 3.824, 7.421], [5.897, 5.918, 8.917], [3.789, 5.919, 10.333], [0.027, 0.015, 11.66], [1.962, 0.016, 13.027], [1.966, 1.96, 14.356], [0.039, 1.945, 15.723], [0.137, 3.911, 11.555], [1.961, 3.914, 13.022], [1.962, 5.905, 14.362], [0.021, 5.923, 15.75], [3.905, 7.857, 11.682], [5.902, 7.86, 13.008], [5.898, 1.854, 14.453], [3.893, 1.945, 15.723], [3.796, 3.936, 11.578], [5.903, 3.939, 12.994], [5.902, 6.013, 14.463], [3.912, 5.923, 15.751], [0.004, 7.847, 17.102], [1.959, 7.836, 18.531], [1.936, 1.958, 19.942], [7.86, 1.968, 21.349], [7.837, 0.009, 22.675], [1.962, 7.838, 24.04], [1.962, 1.994, 25.434], [7.86, 1.968, 26.862], [7.833, 3.951, 17.126], [1.963, 3.959, 18.536], [1.962, 5.904, 19.921], [7.861, 5.894, 21.294], [0.024, 3.922, 22.681], [1.935, 3.959, 24.061], [1.957, 5.874, 25.427], [7.86, 5.898, 26.801], [3.928, 7.851, 17.107], [5.906, 7.837, 18.53], [5.93, 1.994, 19.92], [3.938, 1.943, 21.329], [3.961, 7.848, 22.696], [5.903, 7.837, 24.039], [5.901, 1.935, 25.428], [3.936, 1.972, 26.856], [3.963, 3.947, 17.132], [5.902, 3.96, 18.536], [5.904, 5.874, 19.899], [3.937, 5.922, 21.271], [3.906, 3.948, 22.703], [5.929, 3.958, 24.062], [5.906, 5.926, 25.421], [3.936, 5.893, 26.796], [0.004, 7.847, 28.247], [1.959, 7.836, 29.676], [1.936, 1.958, 31.087], [7.86, 1.968, 32.494], [7.833, 3.951, 28.271], [1.963, 3.959, 29.681], [1.962, 5.904, 31.066], [7.861, 5.894, 32.439], [3.928, 7.851, 28.252], [5.906, 7.837, 29.675], [5.93, 1.994, 31.065], [3.938, 1.943, 32.474], [3.963, 3.947, 28.277], [5.902, 3.96, 29.681], [5.904, 5.874, 31.044], [3.937, 5.922, 32.416]]}, "superlattice_after_relaxing": {"cell_A": [[7.864, 0.0, 0.0], [0.0, 7.864, 0.0], [0.0, 0.0, 33.13]], "symbols": ["Si", "Si", "Si", "Si", "Si", "Si", "Si", "Si", "Si", "Si", "Si", "Si", "Si", "Si", "Si", "Si", "Si", "Si", "Si", "Si", "Si", "Si", "Si", "Ge", "Si", "Sn", "Si", "Si", "Si", "Ge", "Sn", "Si", "Si", "Si", "Si", "Si", "Si", "Si", "Si", "Si", "Si", "Si", "Si", "Si", "Si", "Sn", "Si", "Si", "Ge", "Ge", "Ge", "Si", "Si", "Ge", "Ge", "Ge", "Ge", "Ge", "Si", "Ge", "Si", "Si", "Si", "Ge", "Ge", "Ge", "Ge", "Ge", "Si", "Si", "Ge", "Ge", "Ge", "Si", "Si", "Ge", "Ge", "Ge", "Si", "Ge", "Ge", "Ge", "Ge", "Si", "Ge", "Ge", "Si", "Ge", "Ge", "Ge", "Ge", "Ge", "Ge", "Si", "Si", "Ge"], "positions_A": [[-0.008, 0.014, 0.732], [1.963, -0.01, 2.061], [1.967, 1.958, 3.382], [0.053, 1.944, 4.783], [0.043, 0.02, 6.156], [1.963, 0.001, 7.525], [1.942, 1.948, 8.841], [0.029, 1.942, 10.228], [0.115, 3.919, 0.634], [1.961, 3.945, 2.072], [1.962, 5.91, 3.434], [0.025, 5.925, 4.823], [0.048, 3.918, 6.107], [1.963, 3.934, 7.52], [1.964, 5.92, 8.869], [0.145, 5.918, 10.338], [3.941, 7.853, 0.754], [5.902, 7.864, 2.108], [5.898, 1.853, 3.546], [3.88, 1.944, 4.784], [3.891, 0.024, 6.162], [5.903, 0.109, 7.424], [5.925, 1.941, 8.88], [3.907, 1.941, 10.227], [3.817, 3.946, 0.657], [5.903, 3.935, 2.094], [5.903, 6.013, 3.55], [3.909, 5.925, 4.824], [3.886, 3.914, 6.113], [5.903, 3.824, 7.421], [5.897, 5.92, 8.922], [3.784, 5.92, 10.338], [0.035, 0.021, 11.662], [1.963, 0.028, 13.047], [1.967, 1.97, 14.401], [0.004, 1.95, 15.734], [0.141, 3.906, 11.554], [1.963, 3.902, 13.023], [1.964, 5.893, 14.347], [0.015, 5.915, 15.709], [3.898, 7.863, 11.683], [5.902, 7.863, 12.988], [5.897, 1.85, 14.435], [3.928, 1.948, 15.74], [3.792, 3.931, 11.574], [5.902, 3.936, 12.98], [5.901, 6.017, 14.434], [3.918, 5.917, 15.716], [0.026, 7.856, 17.102], [1.956, 7.843, 18.556], [1.935, 1.968, 19.949], [7.857, 1.972, 21.347], [7.836, 0.006, 22.666], [1.962, 7.836, 24.035], [1.96, 1.993, 25.435], [7.854, 1.968, 26.864], [7.833, 3.942, 17.089], [1.962, 3.953, 18.516], [1.96, 5.895, 19.913], [7.858, 5.888, 21.285], [0.022, 3.923, 22.679], [1.935, 3.959, 24.06], [1.956, 5.873, 25.426], [7.855, 5.895, 26.801], [3.908, 7.86, 17.121], [5.91, 7.84, 18.518], [5.931, 1.996, 19.91], [3.941, 1.945, 21.325], [3.961, 7.845, 22.687], [5.903, 7.835, 24.033], [5.902, 1.936, 25.421], [3.94, 1.975, 26.853], [3.964, 3.937, 17.098], [5.903, 3.955, 18.513], [5.905, 5.87, 19.88], [3.939, 5.917, 21.259], [3.907, 3.949, 22.7], [5.929, 3.959, 24.057], [5.906, 5.924, 25.414], [3.939, 5.889, 26.79], [-0.008, 7.845, 28.246], [1.965, 7.832, 29.643], [1.94, 1.935, 31.063], [7.882, 1.949, 32.483], [7.829, 3.952, 28.279], [1.962, 3.961, 29.687], [1.966, 5.926, 31.052], [7.878, 5.918, 32.437], [3.939, 7.849, 28.239], [5.899, 7.836, 29.69], [5.924, 1.993, 31.087], [3.914, 1.948, 32.487], [3.966, 3.947, 28.282], [5.9, 3.961, 29.699], [5.897, 5.875, 31.069], [3.918, 5.919, 32.439]]}, "run_times": ["r²SCAN+rVV10 relaxation of a strained layer in VASP, 2 runs (32 atoms): 1,258 to 1,927 s each on 16 vCPUs (AMD EPYC).", "r²SCAN and HSE06 levels of a strained layer in VASP, 2 runs (32 atoms): 778 to 2,216 s each on 16 vCPUs (AMD EPYC).", "r²SCAN levels of a strained layer, without and with spin–orbit coupling, in VASP, 2 runs (32 atoms): 346 to 600 s each on 16 vCPUs (AMD EPYC).", "r²SCAN relaxation of the superlattice in VASP (96 atoms): 618 s on 60 vCPUs (AMD EPYC)."]}